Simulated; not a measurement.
{"formula": "Ti2NiPt", "space_group": "Pmmn", "property": "electric field gradients and quadrupole couplings", "method": {"name": "r²SCAN", "program": "our DFT code", "known_error": "These runs use's own PAW data, which differ from the ground state's."}, "notes": ["The gradients are for atoms at rest. Vzz is the tensor's principal value of largest size. A coupling is the size of eQVzz/h, for the isotope's tabulated quadrupole moment Q (Stone, IAEA, INDC(NDS)-0833, 2021). A site's number counts its element's sites in the structure's order.", "Spin–orbit coupling is left out, which can move the gradients at and beside Pt. In our tests it moved some heavy elements' by next to nothing, and Bi's in Bi₂Se₃ by over half.", "We haven't compared a gradient at Pt with measurement, so the known error doesn't cover it."], "caution": "Some of these results are doubtful; see the notes after them.", "structure": {"origin_choice": 2, "cell": {"a": 2.998, "b": 4.134, "c": 9.63}, "sites": [["Ti", "2a", 0.25, 0.25, 0.0986], ["Ti", "2b", 0.25, 0.75, 0.3893], ["Ni", "2a", 0.25, 0.25, 0.8443], ["Pt", "2b", 0.25, 0.75, 0.6676]], "relaxed_in": "r²SCAN", "starting_structure": "a calculated one from the Alexandria database"}, "values": {"sites": {"Ti1": {"Vzz_1e21_V_per_m2": -2.22, "asymmetry": 0.49, "isotope": "49Ti", "quadrupole_coupling_size_MHz": 13.2, "highest_NQR_line_MHz": 2.77}, "Ti2": {"Vzz_1e21_V_per_m2": -1.07, "asymmetry": 0.22, "isotope": "49Ti", "quadrupole_coupling_size_MHz": 6.36, "highest_NQR_line_MHz": 1.36}, "Ni": {"Vzz_1e21_V_per_m2": 2.34, "asymmetry": 0.43, "isotope": "61Ni", "quadrupole_coupling_size_MHz": 9.18, "highest_NQR_line_MHz": 4.73}, "Pt": {"Vzz_1e21_V_per_m2": 26.9, "asymmetry": 0.12, "Vzz_axis": "along a"}}}, "ground_state": {"method": "r²SCAN", "program": "our DFT code", "energy_above_hull_meV_per_atom": 45, "magnetic_order": "none"}, "notes_on_the_results": {"notes": ["By Löwdin's projections in our DFT code, Pt's d orbitals hold 8.89 electrons, and dxy + dx²−y² − (dxz + dyz)/2 − dz² is −0.03, with z along the axis of Vzz. These counts move charge from anions to cations, so they compare only between sites with like neighbours, and to about 0.03 electron. A positive imbalance makes Vzz more positive, but uneven p orbitals, which aren't counted, often outweigh it.", "The gradient at Pt is what is left of large parts that cancel.", "The gradient at Ni is less sure than the known error says. In our repeats of gradients over 0.3 × 10²¹ V/m² that passed our other checks, our DFT code's and VASP's sizes differed by over a quarter at 17 of 48 sites of Ni, against 4% of the sites of most other elements.", "At Ti1, Ti2 and Ni, a coarser mesh of k-points may change the gradient by up to a quarter, or by 0.04 × 10²¹ V/m² where it is small.", "The remaining notes are on the crystal's structure and ground state.", "The crystal's relaxation began in space group P2_1/m with 8 atoms in the primitive cell, and ended within 0.03 Å of the higher symmetry of space group Pmmn."]}, "run_times": {"this_property": ["Our DFT code, r²SCAN single point with electric field gradients (8 atoms, 3,192 k-points): 38 s on 16 vCPUs (Intel Xeon).", "Our DFT code, r²SCAN single point with electric field gradients on a coarser k-mesh as a check (8 atoms, 1,536 k-points): 1.9 min on 4 vCPUs (Intel Xeon).", "Our DFT code, r²SCAN single point (8 atoms, 728 k-points): 17 s on 16 vCPUs (AMD EPYC).", "Together these used 22 vCPU-minutes."]}}